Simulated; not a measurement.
{"formula": "YMgAg4Al2", "space_group": "R-3m", "property": "orbital make-up of the electronic states", "method": {"name": "r²SCAN, with Löwdin's projections of the states", "program": "our DFT code", "known_error": "In our tests on 61 crystals, our DFT code and VASP agreed within 0.05 eV on a centre and 1 point on a share nine times in ten, but another choice of orbitals often changes a share by 10 to 60% of itself, and typically moves a centre by 0.1 eV, or by 0.3 for an early metal's d and 0.7 for a metal's p."}, "notes": ["Our DFT code projects the states on free atoms' orbitals, made orthogonal by Löwdin's method, and our own script averages over energy, so counts and shares are approximate.", "A shell's centre is the mean energy of the middle 80% of its filled states, over all its element's atoms, and its marks are the means around their 10% and 90% points. Its count includes its share of the bonds, so a formally empty shell has one too.", "Energies are from the Fermi level, and states are counted down to −12 eV, or −17 for Y 4d and Al 3p. A shell may have gaps between its marks, so its centre is a mean and needn't be a level. Weight in a distant band can pull a mark far out, and the centre too.", "Densities of states are of both spins, and are converged to about 5%, except beside narrow peaks and in dips. Those at the Fermi level are averaged over about 0.1 eV, so beside a steep edge they take in its tail.", "The rest of the states lies in shells that aren't named, such as most elements' outer s, or in no orbital, as between the atoms. Most metals' empty p shells aren't projected on, so their neighbours' counts and shares take in part of that weight.", "The d shell of Y is wide enough to take in part of the neighbours' states, so its weight in the filled states and at the Fermi level can be too high."], "structure": {"cell": {"a": 4.548, "c": 24.978}, "sites": [["Y", "3a", 0, 0, 0], ["Mg", "3b", 0, 0, 0.5], ["Ag", "6c", 0, 0, 0.1283], ["Ag", "6c", 0, 0, 0.3941], ["Al", "6c", 0, 0, 0.2476]], "relaxed_in": "r²SCAN", "starting_structure": "a calculated one from the Alexandria database"}, "values": {"filled_shells": {"Y 4d": {"electrons_per_atom": 2.2, "centre_eV": -2.11, "lower_mark_eV": -6.2, "upper_mark_eV": -0.2}, "Ag 4d": {"electrons_per_atom": 9.8, "centre_eV": -5.53, "lower_mark_eV": -6.3, "upper_mark_eV": -4.6}, "Al 3p": {"electrons_per_atom": 2.9, "centre_eV": -2.82, "lower_mark_eV": -6.3, "upper_mark_eV": -0.5}}, "states_at_the_fermi_level_per_eV_per_atom": 0.43, "mean_states_per_eV_per_atom_in_ranges_from_the_fermi_level": {"−1.5 to 0 eV": 0.39, "−0.3 to 0 eV": 0.42, "0 to 0.3 eV": 0.42, "0 to 1.5 eV": 0.3}, "shares_at_the_fermi_level_percent": {"Al 3p": 36, "Y 4d": 33, "Ag 4d": 8, "the rest": 23}, "states_at_the_fermi_level_per_eV_per_atom_of_its_element": {"Y 4d": 1.15, "Ag 4d": 0.066, "Al 3p": 0.62}}, "ground_state": {"method": "r²SCAN", "program": "our DFT code", "energy_above_hull_meV_per_atom": 87, "magnetic_order": "none"}, "notes_on_the_results": {"notes": ["Within 1.5 eV of the Fermi level the density of states, per eV and atom and averaged over about 0.1 eV, is highest (0.43) at the Fermi level. Within 1.5 eV of the Fermi level it is lowest (0.18) at +0.85 eV."]}, "run_times": {"this_property": ["Our DFT code, r²SCAN single point with density of states (8 atoms, 9×9×9 k-mesh, 17×17×17 k-mesh for the density of states): 28 s on 16 vCPUs (AMD EPYC)."]}}